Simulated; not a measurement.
{"material": "Mo(110) on W-ended WC(0001) (tungsten carbide structure)", "family": "metal films on conducting carbides and nitrides", "design": {"metal": "Mo(110)", "substrate": "WC(0001):W"}, "interface": "Mo(110) on W-ended WC(0001) (tungsten carbide structure)", "metal_structure": "bcc", "model": "A clean film on a clean face, at 0 K. It is strained to a common cell with at least six of its atoms to a layer, and never to a smaller one or a multiple of that, even where the two lattices match, so it usually meets the face at many different sites. The work of adhesion is the work to part them, or twice the metal's surface energy if that is less. The contact angle follows from it by the Young–Dupré equation.", "method": "r²SCAN+rVV10 with PAW at 450 eV, in the DFT code. The learned potential PET-MAD searched for the face's reconstruction and the film's placing, and DFT relaxed the lowest that it found, with the ceramic's lower half held and the film's outer layers rigid. There is no dipole correction. Each material's crystal and surface energy, and an insulator's band edges, were calculated once beforehand, and aren't among this design's timed runs.", "check_against_measurements": {"summary": "The work of adhesion was compared with published wetting, mostly read at second hand (Samsonov 1980, Xiao 1996, Nicholas 1998, Frage 2002, and others). Nearly all is of liquid drops, whose works were divided by 0.78, the median ratio of the liquids' measured tensions to the calculated surface energies. Only six pairs on these crystals were scored, too few for a verdict. Changes between Ag, Cu, Co and Ni on TiN were 0.89 J/m² off, against 1.68 for predicting none. The one change of substrate was 2.7 J/m² off, against a single doubtful angle for Co on ZrN, so the least change is supported only for a change of metal. On TiN and TiC, Ag, Cu, Co and Sn came out 0.5 to 1.2 J/m² too high. Pairs that reacted in the laboratory or were disputed were left out, though some are allowed here, such as Co on TiC. The angle was not scored, and the height is unchecked. Those six are all on the rock salt structure. Two that were found later, Cu on Mo₂C and Ag on Ti₂SnC, were missed by 0.1 and 0.2 J/m². The second was calculated to wet fully, so its value is just twice silver's surface energy. The other structures are unchecked, as are films of Sb, Bi and compounds.", "properties": {"work of adhesion": {"bar": "missed, with an error in a change of 1.30 J/m² where at most 0.45 was allowed, on 4 independent changes where 8 were needed", "least_change_taken_as_resolved": "1.5 J/m²"}}}, "work_of_adhesion_J_per_m2": 6.15, "work_to_part_J_per_m2": 6.15, "work_to_part_before_sides_relax_J_per_m2": 6.33, "work_to_part_by_PET_MAD_J_per_m2": 5.87, "given_back_as_sides_relax_J_per_m2": {"film": 0.08, "ceramic": 0.1}, "contact_angle_degrees": 35, "metal_surface_energy_J_per_m2": 3.37, "ceramic_surface_energy_mean_of_both_faces_J_per_m2": 5.39, "first_layer_above_highest_ceramic_atom_angstrom": 2.33, "first_layer_to_nearest_ceramic_atom": {"Mo–W": {"least_angstrom": 2.69, "mean_angstrom": 2.73, "film_atoms": 14, "film_atoms_near_the_least": 14, "near_means_within_angstrom": 0.35}, "Mo–C": {"least_angstrom": 3.76, "mean_angstrom": 3.84, "film_atoms": 14, "film_atoms_near_the_least": 14, "near_means_within_angstrom": 0.35}}, "in_the_top_angstrom_of_a_cell_of_the_bare_face": "1 W", "area_angstrom2": 95.1, "film_principal_strains": [0.0007, -0.0283], "angle_as_laid_between_film_shortest_in_plane_bond_and_face_shortest_repeat_degrees": 0.0, "k_mesh": [4, 2, 1], "structure_relaxed_by_PET_MAD": {"cell_angstrom": [[5.813, 5.035, 0.0], [-10.173, 7.552, 0.0], [0.0, 0.0, 26.916]], "elements": ["W", "W", "W", "W", "W", "W", "W", "W", "W", "W", "W", "W", "W", "C", "C", "C", "C", "C", "C", "C", "C", "C", "C", "C", "C", "C", "W", "W", "W", "W", "W", "W", "W", "W", "W", "W", "W", "W", "W", "C", "C", "C", "C", "C", "C", "C", "C", "C", "C", "C", "C", "C", "W", "W", "W", "W", "W", "W", "W", "W", "W", "W", "W", "W", "W", "C", "C", "C", "C", "C", "C", "C", "C", "C", "C", "C", "C", "C", "Mo", "Mo", "Mo", "Mo", "Mo", "Mo", "Mo", "Mo", "Mo", "Mo", "Mo", "Mo", "Mo", "Mo", "Mo", "Mo", "Mo", "Mo", "Mo", "Mo", "Mo", "Mo", "Mo", "Mo", "Mo", "Mo", "Mo", "Mo", "Mo", "Mo", "Mo", "Mo", "Mo", "Mo", "Mo", "Mo", "Mo", "Mo", "Mo", "Mo", "Mo", "Mo", "Mo", "Mo", "Mo", "Mo", "Mo", "Mo", "Mo", "Mo", "Mo", "Mo", "Mo", "Mo", "Mo", "Mo"], "positions_angstrom": [[-7.237, 7.574, 12.306], [-5.752, 10.126, 12.302], [-5.906, 4.926, 12.323], [-4.419, 7.463, 12.314], [-2.917, 10.038, 12.312], [-2.966, 4.956, 12.334], [-1.543, 7.451, 12.333], [-1.408, 2.548, 12.33], [0.012, 5.029, 12.332], [1.428, 7.507, 12.334], [0.08, 0.076, 12.309], [1.539, 2.595, 12.323], [2.98, 5.095, 12.33], [-7.287, 5.876, 10.914], [-5.809, 8.42, 10.907], [-0.042, 8.34, 10.909], [-4.408, 5.824, 10.913], [-2.947, 8.363, 10.918], [-2.916, 3.331, 10.902], [-1.482, 5.833, 10.906], [4.399, 5.903, 10.899], [0.029, 3.369, 10.9], [1.464, 5.867, 10.901], [-4.336, 10.954, 10.901], [-8.684, 8.44, 10.896], [2.948, 3.398, 10.897], [-7.264, 7.558, 9.469], [-5.804, 10.082, 9.467], [-5.83, 5.02, 9.475], [-4.372, 7.542, 9.474], [-2.912, 10.068, 9.472], [-2.92, 5.02, 9.475], [-1.471, 7.536, 9.476], [-1.446, 2.522, 9.474], [0.0, 5.033, 9.474], [1.446, 7.543, 9.475], [0.014, 0.016, 9.468], [1.468, 2.533, 9.471], [2.919, 5.046, 9.473], [-7.267, 5.874, 8.089], [-5.813, 8.391, 8.089], [0.0, 8.391, 8.089], [-4.36, 5.874, 8.089], [-2.907, 8.391, 8.089], [-2.907, 3.356, 8.089], [-1.453, 5.874, 8.089], [4.36, 5.874, 8.089], [0.0, 3.356, 8.089], [1.453, 5.874, 8.089], [-4.36, 10.908, 8.089], [-8.72, 8.391, 8.089], [2.907, 3.356, 8.089], [-7.27, 7.553, 6.59], [-5.817, 10.07, 6.59], [-5.817, 5.036, 6.59], [-4.363, 7.553, 6.59], [-2.91, 10.07, 6.59], [-2.91, 5.036, 6.59], [-1.456, 7.553, 6.59], [-1.456, 2.518, 6.59], [-0.003, 5.036, 6.59], [1.45, 7.553, 6.59], [5.81, 5.036, 6.59], [1.45, 2.518, 6.59], [2.904, 5.036, 6.59], [-7.273, 5.874, 5.5], [-5.82, 8.392, 5.5], [-0.007, 8.392, 5.5], [-4.367, 5.874, 5.5], [-2.913, 8.392, 5.5], [-2.913, 3.357, 5.5], [-1.46, 5.874, 5.5], [4.353, 5.874, 5.5], [-0.007, 3.357, 5.5], [1.447, 5.874, 5.5], [-4.367, 10.909, 5.5], [-8.727, 8.392, 5.5], [2.9, 3.357, 5.5], [-2.462, 13.535, 14.694], [-3.788, 11.204, 14.673], [0.72, 13.927, 14.665], [-4.208, 15.511, 14.657], [-5.578, 13.166, 14.678], [-1.121, 15.868, 14.695], [-5.875, 17.572, 14.628], [-7.258, 15.2, 14.628], [-8.642, 12.834, 14.639], [-7.581, 19.57, 14.71], [-8.937, 17.25, 14.665], [-10.308, 14.902, 14.64], [-0.58, 11.615, 14.703], [-12.06, 16.848, 14.732], [-0.84, 13.752, 16.942], [-2.184, 11.426, 16.949], [-3.526, 9.098, 16.944], [-2.612, 15.73, 16.923], [-3.96, 13.386, 16.926], [-5.306, 11.047, 16.931], [-4.36, 17.722, 16.895], [-5.716, 15.381, 16.904], [-7.072, 13.039, 16.915], [-6.108, 19.698, 16.928], [-7.461, 17.362, 16.912], [-8.816, 15.027, 16.897], [-9.229, 19.349, 16.93], [-10.572, 17.006, 16.929], [-2.389, 13.583, 19.193], [-3.739, 11.246, 19.193], [0.725, 13.943, 19.193], [-4.154, 15.561, 19.193], [-5.504, 13.224, 19.193], [-1.04, 15.921, 19.193], [-5.919, 17.539, 19.193], [-7.268, 15.201, 19.193], [-8.618, 12.864, 19.193], [-7.684, 19.517, 19.193], [-9.033, 17.179, 19.193], [-10.382, 14.842, 19.193], [-0.624, 11.605, 19.193], [-12.147, 16.82, 19.193], [-0.832, 13.763, 21.416], [-2.182, 11.426, 21.416], [-3.531, 9.088, 21.416], [-2.597, 15.741, 21.416], [-3.946, 13.403, 21.416], [-5.296, 11.066, 21.416], [-4.362, 17.719, 21.416], [-5.711, 15.381, 21.416], [-7.061, 13.044, 21.416], [-6.126, 19.696, 21.416], [-7.476, 17.359, 21.416], [-8.825, 15.022, 21.416], [-9.241, 19.337, 21.416], [-10.59, 16.999, 21.416]]}, "structure_relaxed_by_DFT": {"cell_angstrom": [[5.813, 5.035, 0.0], [-10.173, 7.552, 0.0], [0.0, 0.0, 26.916]], "elements": ["W", "W", "W", "W", "W", "W", "W", "W", "W", "W", "W", "W", "W", "C", "C", "C", "C", "C", "C", "C", "C", "C", "C", "C", "C", "C", "W", "W", "W", "W", "W", "W", "W", "W", "W", "W", "W", "W", "W", "C", "C", "C", "C", "C", "C", "C", "C", "C", "C", "C", "C", "C", "W", "W", "W", "W", "W", "W", "W", "W", "W", "W", "W", "W", "W", "C", "C", "C", "C", "C", "C", "C", "C", "C", "C", "C", "C", "C", "Mo", "Mo", "Mo", "Mo", "Mo", "Mo", "Mo", "Mo", "Mo", "Mo", "Mo", "Mo", "Mo", "Mo", "Mo", "Mo", "Mo", "Mo", "Mo", "Mo", "Mo", "Mo", "Mo", "Mo", "Mo", "Mo", "Mo", "Mo", "Mo", "Mo", "Mo", "Mo", "Mo", "Mo", "Mo", "Mo", "Mo", "Mo", "Mo", "Mo", "Mo", "Mo", "Mo", "Mo", "Mo", "Mo", "Mo", "Mo", "Mo", "Mo", "Mo", "Mo", "Mo", "Mo", "Mo", "Mo"], "positions_angstrom": [[-7.247, 7.568, 12.28], [-5.754, 10.128, 12.274], [-5.92, 4.925, 12.308], [-4.447, 7.465, 12.296], [-2.945, 10.029, 12.288], [-2.974, 4.948, 12.314], [-1.551, 7.441, 12.316], [-1.401, 2.559, 12.306], [0.014, 5.037, 12.306], [1.426, 7.508, 12.309], [0.082, 0.08, 12.285], [1.544, 2.598, 12.297], [2.987, 5.102, 12.305], [-7.299, 5.87, 10.919], [-5.817, 8.419, 10.902], [-0.048, 8.333, 10.926], [-4.417, 5.816, 10.932], [-2.96, 8.352, 10.932], [-2.914, 3.326, 10.911], [-1.483, 5.826, 10.917], [4.404, 5.907, 10.903], [0.034, 3.37, 10.907], [1.469, 5.865, 10.908], [-4.338, 10.958, 10.897], [-8.683, 8.446, 10.897], [2.951, 3.404, 10.899], [-7.264, 7.558, 9.462], [-5.803, 10.082, 9.46], [-5.833, 5.018, 9.47], [-4.373, 7.54, 9.467], [-2.912, 10.067, 9.464], [-2.922, 5.02, 9.471], [-1.473, 7.534, 9.472], [-1.446, 2.525, 9.468], [0.001, 5.034, 9.468], [1.446, 7.544, 9.469], [0.014, 0.016, 9.461], [1.468, 2.533, 9.464], [2.919, 5.048, 9.466], [-7.267, 5.874, 8.089], [-5.813, 8.391, 8.089], [0.0, 8.391, 8.089], [-4.36, 5.874, 8.089], [-2.907, 8.391, 8.089], [-2.907, 3.356, 8.089], [-1.453, 5.874, 8.089], [4.36, 5.874, 8.089], [0.0, 3.356, 8.089], [1.453, 5.874, 8.089], [-4.36, 10.908, 8.089], [-8.72, 8.391, 8.089], [2.907, 3.356, 8.089], [-7.27, 7.553, 6.59], [-5.817, 10.07, 6.59], [-5.817, 5.036, 6.59], [-4.363, 7.553, 6.59], [-2.91, 10.07, 6.59], [-2.91, 5.036, 6.59], [-1.456, 7.553, 6.59], [-1.456, 2.518, 6.59], [-0.003, 5.036, 6.59], [1.45, 7.553, 6.59], [5.81, 5.036, 6.59], [1.45, 2.518, 6.59], [2.904, 5.036, 6.59], [-7.273, 5.874, 5.5], [-5.82, 8.392, 5.5], [-0.007, 8.392, 5.5], [-4.367, 5.874, 5.5], [-2.913, 8.392, 5.5], [-2.913, 3.357, 5.5], [-1.46, 5.874, 5.5], [4.353, 5.874, 5.5], [-0.007, 3.357, 5.5], [1.447, 5.874, 5.5], [-4.367, 10.909, 5.5], [-8.727, 8.392, 5.5], [2.9, 3.357, 5.5], [-2.45, 13.543, 14.687], [-3.783, 11.219, 14.656], [0.7, 13.932, 14.647], [-4.203, 15.497, 14.642], [-5.568, 13.159, 14.669], [-1.106, 15.866, 14.69], [-5.887, 17.549, 14.603], [-7.267, 15.18, 14.606], [-8.644, 12.815, 14.618], [-7.606, 19.576, 14.664], [-8.958, 17.242, 14.63], [-10.325, 14.884, 14.61], [-0.613, 11.618, 14.679], [-12.093, 16.857, 14.692], [-0.837, 13.759, 16.931], [-2.182, 11.424, 16.935], [-3.525, 9.09, 16.923], [-2.615, 15.738, 16.903], [-3.961, 13.398, 16.908], [-5.305, 11.059, 16.916], [-4.359, 17.725, 16.872], [-5.719, 15.384, 16.881], [-7.076, 13.043, 16.893], [-6.105, 19.698, 16.892], [-7.458, 17.364, 16.881], [-8.814, 15.029, 16.872], [-9.227, 19.339, 16.909], [-10.57, 17.0, 16.901], [-2.388, 13.586, 19.159], [-3.738, 11.249, 19.159], [0.726, 13.946, 19.159], [-4.153, 15.564, 19.159], [-5.503, 13.227, 19.159], [-1.039, 15.924, 19.159], [-5.918, 17.542, 19.159], [-7.267, 15.204, 19.159], [-8.617, 12.867, 19.159], [-7.683, 19.52, 19.159], [-9.032, 17.182, 19.159], [-10.382, 14.845, 19.159], [-0.624, 11.608, 19.159], [-12.146, 16.823, 19.159], [-0.831, 13.766, 21.381], [-2.181, 11.429, 21.381], [-3.53, 9.091, 21.381], [-2.596, 15.744, 21.381], [-3.946, 13.406, 21.381], [-5.295, 11.069, 21.381], [-4.361, 17.722, 21.381], [-5.71, 15.384, 21.381], [-7.06, 13.047, 21.381], [-6.126, 19.7, 21.381], [-7.475, 17.362, 21.381], [-8.825, 15.025, 21.381], [-9.24, 19.34, 21.381], [-10.589, 17.002, 21.381]]}, "run_times": ["search of a film's placings with PET-MAD (134 atoms): 97 s on 16 vCPUs (AMD EPYC).", "r²SCAN+rVV10 relaxation of a slab, 5 runs (56 to 134 atoms): 25 to 354 s each on 16 vCPUs (AMD EPYC)."]}